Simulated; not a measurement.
{"formula": "Ca2CrWO6", "space_group": "P-1", "property": "effective masses", "method": {"name": "r²SCAN+U without spin–orbit coupling or phonons, as the bare bands' conductivity masses, averaged over each edge's carriers at 300 K", "program": "The DFT code and BoltzTraP2 26.3.1"}, "notes": ["A carrier's mass is the harmonic mean over directions.", "The distance to the next band is the least at one k-point, among the states within 0.1 eV of the edge.", "Spin–orbit coupling on its heavy atoms can change the masses markedly.", "The moments are held in their order, which a real crystal may have lost at 300 K. Another order, even of nearly the same energy, can halve or double a heavy mass.", "Values are capped at 50 mₑ. A heavier mass is only rough, and the interpolation's noise can make it far too light.", "These masses can depend strongly on the U, and with the same U two codes differed by a quarter in one of our tests. Real carriers in such a crystal may hop as small polarons, which are left out.", "The remaining notes are on the crystal's structure and ground state.", "The gap in r²SCAN+U may be too narrow, but a U on Mo or W can also open a gap in a crystal that is really a metal.", "The magnetic orders were compared without spin–orbit coupling, which is strong on W, and can change which is lowest.", "r²SCAN+U can choose the wrong magnetic order, or give one to a crystal that really has none."], "caution": "Some of these results are doubtful; see the notes after them.", "structure": {"cell": {"a": 5.406, "b": 5.42, "c": 5.432, "alpha": 119.19, "beta": 119.31, "gamma": 90.79}, "sites": [["Ca", "2i", 0.2609, 0.7632, 0.5059], ["Cr", "1a", 0, 0, 0], ["W", "1e", 0.5, 0.5, 0], ["O", "2i", 0.158, 0.6608, 0.9164], ["O", "2i", 0.297, 0.202, 0.4967], ["O", "2i", 0.3068, 0.2035, 0.0013]], "relaxed_in": "r²SCAN+U (U = 1 eV on Cr and 3 eV on W)", "starting_structure": "a calculated one from the Materials Project"}, "values": {"electron_mass_mₑ": 0.93, "electron_masses_by_direction_mₑ": {"at 5° from [110]": 0.52, "at 5° from [1−10]": 0.78, "normal to the ab plane": 38}, "electron_density_of_states_mass_mₑ": 2.0, "effective_density_of_conduction_states_at_300_K_per_cm3": 7.3e+19, "distance_to_the_next_conduction_band_of_its_spin_eV": 0.24, "hole_mass_mₑ": 3.8, "hole_masses_by_direction_mₑ": {"at 22° from [1−10]": 2.1, "at 22° from [011]": 3.1, "along [110]": "over 50"}, "hole_density_of_states_mass_mₑ": 6.1, "effective_density_of_valence_states_at_300_K_per_cm3": 3.8e+20, "distance_to_the_next_valence_band_of_its_spin_eV": 1.35}, "ground_state": {"method": "r²SCAN+U", "program": "dft", "energy_above_hull_meV_per_atom": 42, "magnetic_order": "antiferromagnetic"}, "notes_on_the_results": {"notes": ["Holes: 2.14 mₑ at 22° from [1−10], 3.09 at 22° from [011] and 390 along [110], with a harmonic mean of 3.78. Their density-of-states mass, with all bands and valleys, is 6.09 mₑ. At the edge's own wavevector, the next band of its spin lies 1.39 eV lower. Among the states within 0.1 eV of the edge, that vertical distance falls to about 1.35 eV.", "HSE06 puts a band edge in another valley, so the masses may differ from these.", "The magnetic cell is twice as large as the crystal's primitive cell. That folds the bands, so the next band can be the same one, brought from another wavevector.", "The remaining notes are on the crystal's structure and ground state.", "The crystal's relaxation moved far from the starting structure.", "The crystal's relaxation began in space group P1 with 10 atoms in the primitive cell, and ended within 0.03 Å of the higher symmetry of space group P-1.", "Another structure of this formula, one from the Materials Project in space group P2_1/c, lies 18 meV per atom below the crystal.", "The lowest calculated mixture of competing phases rests on the fitted energy of W, with which that metal's compounds are usually off by 0.1 eV for each of its atoms, and seldom by over 0.3. Alloys and other metal-rich compounds of W are left out in r²SCAN+U, and one of them might lower the mixture."], "on_the_method": {"known_error": "We have no test on magnets or on bands as narrow as its holes', whose masses depend strongly on the functional and the U, and whose real carriers often hop as small polarons."}}, "run_times": {"this_property": ["r²SCAN+U single point with band energies, 5 runs (20 atoms, 180 k-points, spin-polarised): from 39 s (bands at 122 k-points) to 72 s (bands at 320 k-points) on 16 vCPUs (AMD EPYC), summing to 4.3 min.", "BoltzTraP2, band interpolation and Boltzmann transport (20 atoms, 8 bands, 640 irreducible k-points): 10 s on 4 vCPUs (AMD EPYC).", "Together these used 70 vCPU-minutes."]}}